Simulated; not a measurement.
{"formula": "YNiGe2", "space_group": "Cmcm", "property": "surface energy and work function", "of": {"face": "(0 0 1)", "termination": "YNiGe2, with YNiGe2 at 2.06 Å beneath it as cut"}, "method": {"name": "r²SCAN on a slab", "program": "dft", "known_error": "In our r²SCAN tests, work functions were 0.2 eV too low on average and up to 0.7 (37 faces of 16 crystals), and five elements' mean surface energies within 21% of measurement; compounds' are untested."}, "notes": ["The slab has no spin, so any moment that Ni would take up at the face is left out.", "The surface stress is rough: in our test on one face of a metal, it went from 0.8 to 1.9 N/m with the mesh and the thickness.", "The cut breaks 17.6 Y–Ge (3.11 to 3.15 Å), 11.7 Y–Ni (3.14 Å), 5.9 Ni–Ge (2.37 Å) and 2.9 Ge–Ge (2.49 Å) bonds per nm², for the two new faces together.", "The slab is bare and stoichiometric. A learned potential (PET-OMat) chose its cut and starting positions, from which r²SCAN relaxed it. A reconstruction may have been missed, and no other thickness was tried."], "structure": {"cell": {"a": 4.093, "b": 16.66, "c": 4.127}, "sites": [["Y", "4c", 0, 0.1081, 0.25], ["Ni", "4c", 0, 0.321, 0.25], ["Ge", "4c", 0, 0.4581, 0.25], ["Ge", "4c", 0, 0.7491, 0.25]], "relaxed_in": "r²SCAN", "starting_structure": "a calculated one from the Materials Project", "slab": {"atoms": 24, "thickness_A": 12.4, "surface_cell": {"a": 4.09, "b": 8.58, "gamma": 103.8}}}, "values": {"surface_energy_J_per_m2": 1.06, "work_function_eV": 4.11, "tensile_surface_stress_averaged_over_directions_N_per_m": 2.5, "outer_atoms_move_out_from_slab_middle_A": {"Y": -0.16, "Ni": -0.06, "Ge": {"least": 0.05, "greatest": 0.16}}}, "ground_state": {"method": "r²SCAN", "program": "dft", "energy_above_hull_meV_per_atom": 0, "magnetic_order": "none"}, "run_times": {"this_property": ["The learned potential PET-OMat, first guess at the structure, which DFT may not use (8 atoms): 8 s on 4 vCPUs (AMD EPYC).", "The learned potential PET-OMat, screening and relaxations of candidate slabs, 3 runs (at most 112 atoms): from 26 s (1 face) to 3.4 min (14 faces) on 16 vCPUs (AMD EPYC), summing to 4.3 min.", "r²SCAN relaxation in a fixed cell, 3 runs (cell with vacuum, 5 steps): from 18 s (16 atoms, 81 k-points) to 98 s (32 atoms, 28 k-points) on 16 vCPUs (AMD EPYC), summing to 2.8 min.", "r²SCAN single point, 6 runs: from 25 s (8 atoms, 1,568 k-points) to 67 s (32 atoms, 60 k-points, cell with vacuum) on 16 vCPUs (AMD EPYC), summing to 4.7 min.", "Together these used 3.1 vCPU-hours.", "These runs were for 3 cuts of its faces together."]}}